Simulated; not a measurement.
{"formula": "Ba3Lu4O9", "space_group": "R3", "property": "self-trapping of a carrier as a small polaron", "of": {"carrier": "hole"}, "method": {"name": "r²SCAN supercell at one k-point, searched from several distortions in PBEsol, with the carrier's self-interaction avoided by taking its energy from an orbital of the distorted, neutral cell and its forces from a run with a twentieth of it, and corrected for the cell's size", "program": "VASP 6.6.1, with our DFT code for the permittivities, and pydefect 0.10.1 for the correction", "known_error": "In 34 cases in oxides and halides, of which only three were free holes, it agreed with measurement on whether a carrier traps itself."}, "notes": ["The remaining notes are on the crystal's structure and ground state.", "The gap in r²SCAN is typically 20 to 30% too narrow, by our tests."], "structure": {"cell": {"a": 5.999, "c": 24.866}, "sites": [["Ba", "3a", 0, 0, 0], ["Ba", "3a", 0, 0, 0.1617], ["Ba", "3a", 0, 0, 0.5829], ["Lu", "3a", 0, 0, 0.2987], ["Lu", "3a", 0, 0, 0.4233], ["Lu", "3a", 0, 0, 0.7373], ["Lu", "3a", 0, 0, 0.8623], ["O", "9b", 0.0009, 0.5412, 0.5808], ["O", "9b", 0.0137, 0.443, 0.0247], ["O", "9b", 0.1134, 0.7646, 0.4683]], "relaxed_in": "r²SCAN", "starting_structure": "a calculated one from the Materials Project"}, "values": {"trapping_energy_eV": null}, "ground_state": {"method": "r²SCAN", "program": "our DFT code", "energy_above_hull_meV_per_atom": 0, "magnetic_order": "none"}, "notes_on_the_results": {"notes": ["The supercell has 64 atoms, and its images lie 10.8 Å apart. In that cell, at one mean-value k-point, away from Γ, VASP relaxed six starting distortions with PBEsol, and then with r²SCAN the three lowest that stayed localised. In r²SCAN, at that k-point, the undistorted cell's highest filled orbital is 64% on O and 35% on Lu, counting only what lies within spheres about the atoms. The hole's level is the energy of the highest filled orbital of the distorted, neutral cell.", "Self-trapping energy: not settled, since r²SCAN puts Lu's 4f levels so high that they make much of the valence-band top, from which the hole's energy is counted.", "In the lowest state whose relaxation finished in r²SCAN, the hole traps itself and gains 0.38 eV over a free one at the valence-band top, and its level lies 1.17 eV above that edge. These numbers, and the structure below, are only for information and may be wrong.", "The carrier is shared by two O, which close from 2.85 to 2.63 Å and hold 29% and 23% of its orbital.", "These energies already include pydefect's correction for the cell's small size, mostly for the ions' polarisation beyond it. It lowers the hole's energy by 0.39 eV and deepens its level by 0.81 eV, but those parts depend on the supercell. The correction uses a high-frequency permittivity of 4.0 to 4.1 by axis, and a static permittivity of 19 to 45 by axis."]}, "run_times": {"this_property": ["Our DFT code, r²SCAN single point (16 atoms, 49 k-points): 20 s on 4 vCPUs (Intel Xeon Platinum 8124M).", "Our DFT code, r²SCAN DFPT Γ-point phonons, permittivity and Born charges with their ground state (16 atoms, 49 k-points, further k-points of its own for the field's response): 44 s on 16 vCPUs (AMD EPYC).", "pydefect, finite-size charge corrections, 9 runs: 2 to 5 s each on 4 vCPUs, summing to 35 s."]}}